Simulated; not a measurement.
{"formula": "Y4MgFe", "space_group": "C2/m", "property": "magnetic moments under pressure", "method": {"name": "r²SCAN, from cells of slightly less and more volume with the shape and atoms relaxed, at 0 K", "program": "dft", "known_error": "In our tests of r²SCAN on three strongly magnetic metals, the net moment's fall with pressure was within 12% of the measured one in two of them, but three times too small in YFe₂, and in 29 crystals whose d ln m/d ln V was 1 or more, another meta-GGA found no magnetic order in half, and typically differed by a factor of two in the rest."}, "notes": ["The remaining notes are on the crystal's structure and ground state.", "The crystal's structure is within 0.1 Å of space group Immm.", "r²SCAN puts the magnetic metals Cr, Fe and Co too low in energy beside many of their compounds, so one that has been made can seem unstable, most of all where that element is among its competing phases.", "r²SCAN can give a metal moments that are too large, or that the real one lacks, and can choose the wrong order."], "caution": "Some of these results are doubtful; see the notes after them.", "structure": {"cell": {"a": 16.601, "b": 7.448, "c": 5.839, "beta": 111}, "sites": [["Y", "4g", 0, 0.2143, 0], ["Y", "4i", 0.3245, 0, 0.8177], ["Y", "8j", 0.1209, 0.2376, 0.6248], ["Mg", "4i", 0.1938, 0, 0.1926], ["Fe", "4i", 0.5008, 0, 0.6977]], "relaxed_in": "r²SCAN", "starting_structure": "a calculated one from the Alexandria database"}, "values": {"log_moment_slope_with_log_volume": 0.81, "hydrostatic_bulk_modulus_GPa": 41.3}, "ground_state": {"method": "r²SCAN", "program": "dft", "energy_above_hull_meV_per_atom": 97, "magnetic_order": "antiferromagnetic"}, "notes_on_the_results": {"notes": ["With 2% less and more volume (steps of 0.02 in ln V), and the shape and atoms relaxed, in the same magnetic order, the pressure changes by +0.86 and −0.79 GPa, which is a bulk modulus of 41.3 GPa. Each 1% of volume changes a by 0.32%, b by 0.32% and c by 0.38%, and the angles too.", "The integral of the spin density's size, which is 0.83 μB per atom, changes by −1.65% when squeezed and by +1.61% when stretched, so d ln m/d ln V is 0.81.", "Its elastic constants didn't settle whether the structure is mechanically stable, and these results are for it with its symmetry kept.", "The remaining notes are on the crystal's structure and ground state.", "Against the structure on which the magnetic orders were first compared, the lowest one's relaxation shifts atoms by up to 0.04 Å."]}, "run_times": {"this_property": ["r²SCAN relaxation in a fixed cell, 9 runs (24 atoms, 162 k-points, spin-polarised): from 77 s (2 steps) to 11 min (4 steps) on 16 vCPUs, summing to 52 min."]}}